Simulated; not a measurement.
{"material": "amorphous SiO₂/largely crystalline HfO₂ with an oxide layer of 75% Tm and 25% Po", "family": "dipole layers between amorphous silica and largely crystalline hafnia", "design": {"dopant": "Po", "codopant": "Tm", "share": 75}, "added_cations_1e14_per_cm2": {"Po": 1.81, "Tm": 5.44}, "method": "Learned potentials made this structure. NEP89 quenched the two films, and PET-MAD relaxed them, and then, with every mass set to 25 u, melted the middle of the stack at 5000 K, held it at 3200 K for 4.5 ps, cooled it to 1400 K in 9 ps and then to 100 K, and relaxed it. r²SCAN in our DFT code at 500 eV (PAW, Γ point, dipole correction) then relaxed it for up to 12 steps, towards 0.12 eV/Å. Atoms tagged 0 stayed where the potentials put them, and those tagged 2 moved as one body. The undoped stacks' and crystalline oxides' values were calculated beforehand in our DFT code, with the same PAW files. A threshold shift is the vacuum step of a blank, which is the same stack with a layer of HfO₂, less this stack's. The learned potential is poor for open 4f shells, so it melted Lu in place of Tm, and only the DFT relaxation tells the two apart. There Tm is trivalent, with its 4f electrons held in the core, so their levels are left out of the gap.", "check_against_measurements": "This method missed its check: for six elements, differences between mean shifts were 0.32 V off, where 0.25 was allowed and predicting no change gives 0.44. That supports a large change's direction, and not its size. The other quantities are unchecked. No measured shift was compared for Po. No measured shift was compared for Tm.", "limits": "There is no silicon channel, gate metal or fixed charge, and the layer was put at the interface by hand. The potentials have no explicit long-range electrostatics. PET-MAD's energies favour large dipoles more than r²SCAN's do, so it probably exaggerates differences between layers. The slab's free faces can set its gap. The melt's height is fixed by an assumed volume for each oxide, which the added thickness mostly repeats.", "note": "This is one small glass. Its step scatters from glass to glass by 0.6 to 1.2 V, depending on the layer, so only the mean of many is a prediction. A state's shares are as our DFT code divides it among the atoms, and another division would give other shares.", "caution": "Some of these results are doubtful; see the notes after them.", "zero_of_the_shifts": "The blank only adds HfO₂ to HfO₂, which should shift nothing, yet its vacuum step lies 0.26 ± 0.05 V from that of the stack with no layer, for an unknown cause. So the zero of these shifts is unsure by about that much, and those from the blank were mostly more negative than the measured ones.", "threshold_shift_of_all_cells_V": {"mean": -0.529, "standard_error": 0.073, "cells": 125, "mean_from_the_stack_with_no_layer": -0.262}, "r2SCAN": {"vacuum_step_hafnia_less_silica_eV": -0.547, "slab_gap_eV": 3.868, "highest_filled_state_shares": {"O": 0.94, "Si": 0.02, "Hf": 0.0, "Tm": 0.02, "Po": 0.02}, "lowest_empty_state_shares": {"O": 0.49, "Si": 0.02, "Hf": 0.05, "Tm": 0.08, "Po": 0.36}, "threshold_shift_V": -0.421, "largest_force_left_eV_per_angstrom": 0.119, "dopants": {"Po": {"effective_coordination_number": 3.45, "oxygen_bond_angstrom": 2.057, "share_of_its_oxygens_on_Si": 0.29, "share_of_its_oxygens_on_Hf": 0.14}, "Tm": {"effective_coordination_number": 5.4, "oxygen_bond_angstrom": 2.235, "share_of_its_oxygens_on_Si": 0.27, "share_of_its_oxygens_on_Hf": 0.59}}, "Si_O_Si_bridges": 44, "oxygens_on_one_Si": 8, "O_O_bonds": 0}, "structure_from_the_learned_potentials": {"cell_angstrom": [10.5, 10.5, 29.0], "elements": "O O O Si O O Si O O Si Si Si O O Si Si O Si O Si O Si Si Si O O Si O Si O O O Si Si O O Si O O Si O O Si O O O O O O O O O O Si O Si Si O O Si O O O O O O O O Si O O O O Hf Hf O O O O O O O O Hf Hf O O Hf O O O Hf O O O O Hf Hf O O O O Hf O Hf O O O Hf O Hf Hf O O O O O Hf Hf Hf O O O Hf Hf O O Hf O Hf O O O Hf O Hf O O O O Hf O Hf O O Tm O O O Tm O O O O Tm Po Po O O O Tm Tm Tm O O", "tags": "011011110011110001000010000011011101011110111101000011001110011110001010212112212221211212111111112222111222212212111221122122111222221121122211111111111111111111111", "positions_angstrom": [[9.99, 1.163, 5.211], [7.658, 10.014, 10.918], [3.794, 0.256, 14.176], [6.334, 0.602, 7.001], [9.822, 7.984, 9.245], [6.98, 1.847, 14.811], [6.927, 3.144, 11.309], [1.424, 9.705, 13.865], [8.33, 4.993, 7.704], [7.31, 4.896, 8.968], [0.043, 1.781, 9.129], [4.434, 8.996, 9.576], [10.328, 7.844, 14.876], [0.024, 3.146, 9.986], [10.016, 8.405, 7.592], [2.273, 7.023, 6.821], [2.165, 5.665, 5.923], [8.812, 7.01, 10.18], [5.89, 4.426, 8.287], [10.462, 2.546, 6.0], [2.137, 4.033, 7.992], [7.879, 7.685, 5.778], [4.138, 4.661, 11.634], [8.198, 4.75, 6.087], [9.816, 9.944, 7.091], [5.176, 10.099, 6.449], [4.969, 8.501, 6.671], [7.59, 0.715, 5.982], [1.683, 3.38, 13.2], [7.437, 6.432, 9.486], [8.616, 7.689, 7.215], [5.542, 3.855, 11.78], [0.167, 4.501, 10.857], [1.3, 8.48, 15.033], [2.608, 6.528, 8.346], [1.466, 5.256, 10.306], [9.007, 10.452, 5.766], [4.248, 6.116, 12.347], [3.882, 4.825, 10.034], [7.61, 0.625, 9.772], [2.678, 0.21, 11.682], [3.49, 7.952, 6.226], [6.863, 8.776, 11.589], [8.124, 7.703, 11.511], [9.148, 1.049, 9.515], [1.661, 1.761, 13.405], [8.546, 9.016, 5.014], [9.586, 5.699, 10.763], [6.987, 0.029, 8.366], [0.841, 7.789, 6.87], [8.214, 6.169, 5.244], [1.482, 3.083, 5.64], [5.478, 8.566, 10.745], [2.611, 10.461, 10.101], [6.249, 7.796, 5.933], [5.566, 3.624, 6.888], [2.553, 5.136, 9.15], [7.795, 3.195, 12.659], [1.347, 0.793, 9.457], [2.477, 4.132, 6.408], [10.492, 2.224, 7.583], [7.721, 3.94, 10.155], [4.151, 0.158, 9.466], [2.796, 8.813, 9.882], [3.024, 3.752, 12.37], [5.664, 2.043, 7.201], [4.088, 3.887, 6.26], [4.992, 8.235, 8.26], [2.434, 0.316, 13.266], [6.736, 4.058, 5.84], [0.391, 3.952, 12.371], [9.41, 3.754, 5.657], [3.545, 0.394, 21.972], [8.663, 0.217, 19.788], [2.132, 5.651, 22.457], [7.303, 0.278, 18.264], [6.834, 6.3, 13.988], [8.753, 2.152, 23.937], [8.755, 9.148, 23.938], [2.358, 7.499, 18.448], [1.017, 0.402, 22.172], [6.268, 3.903, 22.172], [0.695, 9.152, 23.984], [6.247, 5.71, 18.679], [10.049, 0.401, 23.564], [9.892, 2.003, 15.342], [8.017, 2.13, 20.296], [2.133, 9.151, 22.457], [1.674, 2.316, 16.651], [8.754, 5.653, 23.939], [2.361, 9.195, 20.323], [8.735, 3.955, 19.716], [2.306, 3.981, 18.534], [1.147, 5.286, 16.757], [5.024, 7.262, 18.15], [1.48, 9.354, 16.462], [3.794, 7.482, 19.825], [3.778, 3.98, 19.857], [8.796, 7.396, 21.98], [3.503, 9.149, 23.93], [8.797, 0.396, 21.981], [0.694, 2.152, 23.985], [1.122, 5.877, 18.628], [7.565, 9.057, 20.324], [10.437, 3.858, 16.02], [6.269, 0.404, 22.172], [3.543, 3.898, 21.974], [1.015, 3.901, 22.169], [4.796, 7.401, 23.559], [5.019, 10.338, 16.884], [7.385, 9.152, 22.465], [2.131, 2.152, 22.456], [7.58, 7.316, 18.295], [5.942, 2.151, 23.985], [2.415, 5.713, 20.329], [4.409, 2.332, 16.345], [4.93, 5.702, 20.209], [4.796, 0.4, 23.557], [10.049, 3.9, 23.563], [1.044, 9.171, 18.572], [10.052, 5.577, 19.893], [1.018, 7.4, 22.171], [6.27, 7.403, 22.174], [1.193, 2.136, 18.553], [4.796, 3.901, 23.558], [5.943, 5.651, 23.986], [4.822, 4.319, 18.058], [6.247, 8.983, 17.918], [7.572, 5.621, 20.307], [7.383, 2.152, 22.464], [3.501, 2.149, 23.927], [3.503, 5.652, 23.929], [0.696, 5.65, 23.984], [10.048, 7.4, 23.563], [1.591, 4.028, 14.657], [8.954, 7.42, 19.794], [3.545, 7.397, 21.972], [2.307, 2.142, 20.341], [10.37, 7.496, 18.245], [8.794, 3.9, 21.981], [7.384, 5.652, 22.466], [5.943, 9.153, 23.985], [3.736, 0.401, 19.936], [10.366, 0.622, 18.678], [8.277, 10.045, 14.749], [8.231, 7.885, 14.615], [10.11, 3.434, 18.228], [7.36, 3.972, 18.245], [4.831, 2.083, 19.577], [5.987, 2.202, 17.78], [4.881, 9.316, 19.601], [6.69, 1.742, 10.527], [6.612, 8.5, 15.96], [8.78, 4.639, 15.382], [5.969, 10.318, 14.882], [4.704, 6.881, 14.214], [8.779, 1.284, 13.897], [2.492, 0.401, 18.362], [10.059, 9.129, 20.038], [2.614, 7.507, 14.851], [6.988, 4.247, 14.414], [3.194, 4.079, 16.402], [3.068, 0.617, 16.262], [6.495, 8.967, 13.142], [4.725, 5.044, 15.081]]}, "structure_after_r2SCAN": {"cell_angstrom": [10.5, 10.5, 29.0], "elements": "O O O Si O O Si O O Si Si Si O O Si Si O Si O Si O Si Si Si O O Si O Si O O O Si Si O O Si O O Si O O Si O O O O O O O O O O Si O Si Si O O Si O O O O O O O O Si O O O O Hf Hf O O O O O O O O Hf Hf O O Hf O O O Hf O O O O Hf Hf O O O O Hf O Hf O O O Hf O Hf Hf O O O O O Hf Hf Hf O O O Hf Hf O O Hf O Hf O O O Hf O Hf O O O O Hf O Hf O O Tm O O O Tm O O O O Tm Po Po O O O Tm Tm Tm O O", "tags": "011011110011110001000010000011011101011110111101000011001110011110001010212112212221211212111111112222111222212212111221122122111222221121122211111111111111111111111", "positions_angstrom": [[9.99, 1.163, 5.211], [7.599, 10.086, 10.964], [3.816, 0.203, 14.058], [6.334, 0.602, 7.001], [9.821, 7.99, 9.238], [7.014, 1.858, 14.861], [6.895, 3.14, 11.268], [1.429, 9.67, 13.721], [8.33, 4.993, 7.704], [7.31, 4.896, 8.968], [0.011, 1.796, 9.127], [4.405, 9.016, 9.541], [10.337, 7.825, 14.732], [-0.017, 3.177, 9.946], [10.016, 8.405, 7.592], [2.273, 7.023, 6.821], [2.165, 5.665, 5.923], [8.804, 7.025, 10.175], [5.89, 4.426, 8.287], [10.462, 2.546, 6.0], [2.137, 4.033, 7.992], [7.879, 7.685, 5.778], [4.118, 4.664, 11.598], [8.198, 4.75, 6.087], [9.816, 9.944, 7.091], [5.176, 10.099, 6.449], [4.969, 8.501, 6.671], [7.59, 0.715, 5.982], [1.684, 3.338, 13.128], [7.436, 6.435, 9.478], [8.616, 7.689, 7.215], [5.541, 3.885, 11.767], [0.148, 4.512, 10.844], [1.305, 8.459, 14.906], [2.608, 6.528, 8.346], [1.45, 5.26, 10.293], [9.007, 10.452, 5.766], [4.191, 6.116, 12.299], [3.877, 4.805, 9.996], [7.578, 0.645, 9.77], [2.724, 0.251, 11.59], [3.49, 7.952, 6.226], [6.822, 8.802, 11.569], [8.099, 7.754, 11.47], [9.119, 1.063, 9.519], [1.668, 1.724, 13.344], [8.546, 9.016, 5.014], [9.578, 5.726, 10.784], [6.987, 0.029, 8.366], [0.841, 7.789, 6.87], [8.214, 6.169, 5.244], [1.482, 3.083, 5.64], [5.443, 8.611, 10.714], [2.595, 10.484, 10.025], [6.249, 7.796, 5.933], [5.566, 3.624, 6.888], [2.542, 5.135, 9.145], [7.752, 3.111, 12.615], [1.312, 0.808, 9.426], [2.477, 4.132, 6.408], [10.492, 2.224, 7.583], [7.734, 3.952, 10.156], [4.122, 0.168, 9.364], [2.766, 8.833, 9.832], [3.017, 3.707, 12.288], [5.664, 2.043, 7.201], [4.088, 3.887, 6.26], [4.992, 8.235, 8.26], [2.45, 0.287, 13.17], [6.736, 4.058, 5.84], [0.373, 3.902, 12.326], [9.41, 3.754, 5.657], [3.54, 0.377, 21.8], [8.67, 0.212, 19.623], [2.128, 5.633, 22.285], [7.336, 0.272, 18.089], [6.799, 6.287, 13.905], [8.749, 2.135, 23.765], [8.751, 9.131, 23.766], [2.347, 7.485, 18.28], [1.013, 0.384, 22.0], [6.264, 3.885, 22.0], [0.691, 9.134, 23.812], [6.224, 5.693, 18.515], [10.044, 0.383, 23.392], [9.903, 1.918, 15.404], [8.012, 2.118, 20.127], [2.129, 9.133, 22.285], [1.704, 2.313, 16.54], [8.75, 5.635, 23.767], [2.353, 9.179, 20.158], [8.71, 3.943, 19.548], [2.286, 3.974, 18.4], [1.111, 5.285, 16.624], [5.013, 7.258, 18.002], [1.46, 9.349, 16.317], [3.773, 7.461, 19.664], [3.78, 3.955, 19.694], [8.792, 7.378, 21.808], [3.499, 9.131, 23.758], [8.792, 0.379, 21.809], [0.69, 2.134, 23.813], [1.107, 5.868, 18.494], [7.544, 9.041, 20.117], [10.417, 3.838, 15.932], [6.265, 0.386, 22.0], [3.539, 3.881, 21.802], [1.011, 3.883, 21.997], [4.792, 7.383, 23.387], [5.034, 10.381, 16.812], [7.38, 9.134, 22.293], [2.127, 2.134, 22.285], [7.575, 7.287, 18.116], [5.938, 2.134, 23.813], [2.411, 5.71, 20.166], [4.41, 2.33, 16.129], [4.921, 5.676, 20.048], [4.792, 0.382, 23.385], [10.044, 3.883, 23.391], [1.028, 9.158, 18.427], [10.03, 5.559, 19.733], [1.014, 7.383, 21.999], [6.265, 7.385, 22.002], [1.191, 2.118, 18.416], [4.792, 3.883, 23.386], [5.939, 5.633, 23.814], [4.806, 4.299, 17.891], [6.256, 8.978, 17.847], [7.553, 5.607, 20.131], [7.379, 2.135, 22.292], [3.497, 2.132, 23.756], [3.499, 5.635, 23.757], [0.692, 5.632, 23.812], [10.044, 7.383, 23.391], [1.591, 3.998, 14.57], [8.94, 7.401, 19.624], [3.541, 7.379, 21.8], [2.309, 2.12, 20.182], [10.354, 7.487, 18.095], [8.789, 3.882, 21.809], [7.38, 5.634, 22.294], [5.939, 9.136, 23.813], [3.734, 0.388, 19.774], [10.362, 0.611, 18.535], [8.272, 10.02, 14.578], [8.221, 7.854, 14.541], [10.102, 3.413, 18.084], [7.35, 3.964, 18.068], [4.819, 2.058, 19.375], [5.994, 2.161, 17.562], [4.873, 9.295, 19.475], [6.615, 1.783, 10.425], [6.591, 8.512, 15.864], [8.746, 4.545, 15.238], [5.986, 10.325, 14.815], [4.701, 6.876, 14.142], [8.801, 1.311, 13.921], [2.473, 0.381, 18.216], [10.047, 9.111, 19.89], [2.63, 7.509, 14.724], [6.898, 4.209, 14.338], [3.177, 4.065, 16.285], [3.061, 0.616, 16.137], [6.406, 8.922, 13.107], [4.715, 5.038, 14.986]]}, "notes_on_the_results": {"known_limit": "Where our DFT code holds a lanthanide's 4f shell in the core, it uses pslibrary's PAW files with an added f projector. That projector was set by agreement with VASP, so a repeat in VASP isn't wholly independent. "}, "run_times": ["melt and quench of 2 cells with the learned potential PET-MAD, 64 runs (165 atoms): 2,279 to 7,648 s each on 4 vCPUs (AMD EPYC, Intel Xeon).", "r²SCAN relaxation in our DFT code, 127 runs (165 atoms): 363 to 1,879 s each on 16 vCPUs (AMD EPYC, Intel Xeon).", "HSE06 single point in our DFT code, 4 runs (165 atoms): 775 to 1,304 s each on 16 vCPUs (AMD EPYC, Intel Xeon)."]}